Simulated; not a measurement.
{"film": "amorphous Ga–Zn oxide (Ga:Zn = 1:2)", "defect": "two H in an oxygen vacancy", "method": "Plane-wave PAW DFT in VASP 6.6.1, with the potentials In_d, Ga_d_GW, Zn, O and H, at 450 eV, in a periodic amorphous cell of about 72 metal atoms, made self-consistent at the one k-point (¼, ¼, ¼). Each run begins with a rough one in PBEsol, which in a charged cell gives a BRMIX warning, as it starts from neutral atoms. Every run is a single point at a structure that r²SCAN relaxed in our DFT code, in a cell that a learned potential had quenched. A defect's structure is a minimum from a search about one site. It needn't be the lowest there, nor its charge the stable one. The cell has one defect for about 100 O, and a uniform background cancels any charge. Its O are matched to the perfect film's by the least movement, which also names any vacant site, and a distance from the defect is from the nearest of that site and its H. r²SCAN and LAK are meta-GGAs, and HSE06 is a screened hybrid. A quadrupole coupling, as NMR sees it, is C_Q = eQV_zz/h, where V_zz is the largest principal value in size of the electric field gradient at the nucleus, with the atoms at rest and no spin. η is that tensor's asymmetry, from 0 to 1, and near 1 the sign of C_Q means little. Q is 2.85783 for ²H, −25.58 for ¹⁷O, 772 for ¹¹⁵In, 107 for ⁷¹Ga and 122 for ⁶⁷Zn, in mb (Pyykkö, Mol. Phys. 116, 1328, 2018), the last good to 8%. The cores are frozen, so their polarisation is left out. The atoms described are any H, any hydroxyl's O, the nearest metal to any H on metal and, where electrons are trapped, the nearby metal or pair of metals whose spheres gain most s electrons in r²SCAN. Beside an H, those must also match the metals that hold the electrons in our DFT code. If that leaves no O or no metal, the most changed one is added, which is that within 4 Å whose 1s level the defect moves most, up or down. In, Ga and Zn count as bonded to O within 2.65, 2.35 and 2.5 Å, and to H within 2.45, 2.2 and 2.25, and H to O within 1.3.", "film's_making": "The film is modelled by 7 cubic, periodic and stoichiometric cells of 156 atoms, with no surface and no hydrogen of their own. A learned potential cooled each from a melt, at 30 K/ps from 1,900 to 700 K, at no pressure. Most compositions were cooled more slowly, but those like this one then tend to crystallise. 1 more of this film's cells was dropped for beginning to crystallise. r²SCAN relaxed the cells to zero pressure, though a cube keeps a shear stress of about 1 GPa, and aged them: it put a vacancy (neutral, and +2) or a proton at each O, or a hydride beside each metal atom, relaxed, undid that and relaxed again, and kept any form that was over 0.04 eV lower with no O–O or metal–metal bond. A wider search can still find lower ones. A sputtered or ALD film isn't made so, and its structure may differ.", "known_errors": "Against PySCF's r²SCAN with all electrons in 11 small molecules, the gradients at In, Ga and Zn were on average 10 to 12% too small with the usual potentials, and 2 to 4% with semicore ones, which free the next s and p shells. With either they were about 4% too small at O, and 3% too large at H. In four cells of amorphous InGaZnO₄, semicore potentials raised In's by 10%, Ga's by 9% and Zn's by 4%. No value here is corrected for that. In five defects' cells with the usual potentials, a cutoff of 600 eV or four k-points moved an element's in r²SCAN by under 1% on average. No larger cell was tried, and no second code has repeated a film.", "lab_check": "Against seven measured couplings of Zn, Ga and O in crystalline oxides and hydroxides, r²SCAN's median miss was 20%, which misses our bar of 15%, LAK's 20% and HSE06's 18%. r²SCAN's were 20 to 26% too small at three Ga, 43% at the one Zn, and up to 17% too large at three O. With semicore potentials, which we tried afterwards, its median miss was 18%. We found none at In or H, or in a film.", "series": "Quadrupole couplings: pairs of H in oxygen vacancies in amorphous Ga–Zn oxide (Ga:Zn = 1:2)", "cell": {"name": "cell 5, site 116", "atoms_with_no_defect": "Ga24 Zn48 O84", "side_Å": 12.67, "film's_density_g/cm³": 5.14}, "charge": "+2", "hydrogen_is": "one H on metal and a hydroxyl", "metals_about_the_vacant_site_in_the_perfect_film": "Ga2Zn", "atoms_within_4_Å_of_the_defect_or_described_below,_by_their_numbers_in_this_cell,_xyz_in_Å": "the vacant site: 0.47 0.23 -0.13; H 155: 0.00 0.00 0.00; H 156: 1.58 -2.29 1.57; O 116: 1.39 -3.23 1.29; O 76: 1.57 -0.77 1.97; Ga 13: -0.17 -0.09 1.58; Ga 1: 0.13 0.98 -1.86; O 148: 0.65 2.50 -0.64; Zn 52: -0.53 -3.08 0.82; O 142: 0.89 -0.72 -2.36; Ga 21: 2.62 -4.04 0.19; O 132: -1.66 0.54 -1.82; Zn 47: 1.97 -0.91 3.77; Zn 46: 3.15 -0.10 1.15; O 96: -1.05 -1.76 2.13; O 139: 0.41 1.79 2.26; Zn 35: -2.25 -1.30 -1.28; Ga 20: 1.46 2.69 1.05; O 130: -1.82 0.67 2.17; O 84: -1.21 -2.86 -1.03; Zn 48: 2.73 -1.20 -2.13; O 87: -3.21 -0.98 0.34; O 94: 4.40 -3.54 0.21; O 114: 3.10 1.83 1.31; O 151: 3.79 -0.73 -0.59; O 144: 1.67 -4.05 -1.41; O 82: 4.77 -0.99 1.99; O 134: 0.49 -1.76 4.87; Zn 33: 0.31 -2.82 -2.16; O 122: 2.95 1.54 -2.41; Zn 43: -1.12 -2.54 3.96; Zn 62: -1.47 2.63 2.03; Ga 15: 5.05 -1.84 0.32; Ga 18: -2.88 -0.89 2.23; O 103: 0.30 1.74 -3.59; Zn 36: 4.73 -2.17 3.69; O 112: 3.34 -1.66 4.97; O 109: 2.99 -5.80 0.65; Ga 3: -0.48 4.06 -0.70; O 118: -1.44 -4.78 0.79", "nuclei": [{"nucleus": "²H of atom 155", "is": "an H on metal", "neighbours_(and_how_many_O_each_metal_has)": "Ga at 1.59 Å (4 O), Ga at 2.11 Å (4 O); nearest O at 2.52 and 2.62 Å", "C_Q_MHz": {"r²SCAN": 0.081, "LAK": 0.085, "HSE06": 0.083}, "η": {"r²SCAN": 0.05, "LAK": 0.05, "HSE06": 0.06}}, {"nucleus": "²H of atom 156", "is": "a hydroxyl's H", "neighbours_(and_how_many_O_each_metal_has)": "nearest O at 1.002 and 1.57 Å; its O has Ga at 1.83 Å (4 O), Zn at 1.98 Å (4 O)", "C_Q_MHz": {"r²SCAN": 0.186, "LAK": 0.183, "HSE06": 0.186}, "η": {"r²SCAN": 0.1, "LAK": 0.1, "HSE06": 0.1}}, {"nucleus": "¹⁷O of atom 116", "is": "a hydroxyl's O", "neighbours_(and_how_many_O_each_metal_has)": "Ga at 1.83 Å (4 O), Zn at 1.98 Å (4 O); H at 1.002 Å", "from_the_defect_Å": 1.0, "in_the_perfect_film": "Ga at 1.82 Å (4 O), Zn at 1.95 Å (4 O), Zn at 1.96 Å (4 O)", "moved_from_there_Å": 0.46, "in_the_perfect_film_in_r²SCAN": {"C_Q_MHz": 5.02, "η": 0.4}, "C_Q_MHz": {"r²SCAN": 5.6, "LAK": 5.38, "HSE06": 5.75}, "η": {"r²SCAN": 0.58, "LAK": 0.65, "HSE06": 0.59}}, {"nucleus": "⁷¹Ga of atom 13", "is": "the nearest metal to an H on metal", "neighbours": "O at 1.90, 1.91, 1.97 and 2.08 Å; H at 1.59 Å; nearest metal Ga at 2.90 Å", "from_the_defect_Å": 1.59, "in_the_perfect_film": "O at 1.84, 1.88, 1.90, 2.00 and 2.14 Å; nearest metal Zn at 2.73 Å", "moved_from_there_Å": 0.33, "in_the_perfect_film_in_r²SCAN": {"C_Q_MHz": -23.5, "η": 0.36}, "C_Q_MHz": {"r²SCAN": 16.7, "LAK": 16.8, "HSE06": 17.1}, "η": {"r²SCAN": 0.86, "LAK": 0.85, "HSE06": 0.86}}], "other_atoms_within_4_Å": {"columns": "the atom (and its neighbours), its distance from the defect in Å, C_Q in MHz in the perfect film in r²SCAN, the same here in r²SCAN, LAK and HSE06, and η here in r²SCAN", "rows": ["O 76 (GaZn2, was GaZn3) 1.57 2.40 3.41 3.27 3.50 0.40", "Ga 1 (4 O and 1 H, was 4 O) 1.92 22.7 -8.1 -8.2 -8.5 0.66", "O 148 (Ga3) 2.34 4.54 6.31 6.03 6.48 0.64", "Zn 52 (4 O) 2.37 18.0 -15.8 -16.1 -16.5 0.58", "O 142 (GaZn3) 2.46 -1.84 3.00 2.88 3.09 0.88", "Ga 21 (4 O) 2.46 13.1 -12.2 -12.2 -12.8 0.78", "O 132 (Ga2Zn) 2.52 4.86 5.39 5.03 5.59 0.91", "Zn 47 (4 O) 2.62 17.2 -28.2 28.5 -29.3 1.00", "Zn 46 (4 O) 2.72 24.3 17.0 17.3 17.2 0.81", "O 96 (Ga2Zn2) 2.74 3.02 2.14 2.02 2.23 0.76", "O 139 (Ga2Zn2) 2.85 1.80 -1.69 -1.62 -1.72 0.82", "Zn 35 (4 O) 2.89 29.6 23.6 23.9 24.1 0.53", "Ga 20 (4 O) 2.90 -7.1 -5.6 -5.7 -5.9 0.64", "O 130 (Ga2Zn2) 2.91 1.99 2.53 2.33 2.67 0.68", "O 84 (GaZn3) 3.27 1.82 1.52 1.45 1.56 0.28", "Zn 48 (3 O, was 4 O) 3.34 33.1 51.7 52.6 52.1 0.07", "O 87 (GaZn3) 3.37 -2.29 -2.25 -2.13 -2.33 0.72", "O 94 (Ga2Zn) 3.37 4.65 4.89 4.55 5.11 0.81", "O 114 (Ga2Zn2) 3.40 2.46 -2.28 -2.21 -2.35 0.73", "O 151 (GaZn3) 3.46 2.35 -2.12 -1.98 -2.26 0.47", "O 144 (GaZn3) 3.46 -3.47 -3.25 -3.08 -3.39 0.51", "O 82 (GaZn3) 3.47 -2.82 -1.93 -1.79 -2.07 0.97", "O 134 (Zn4) 3.51 1.89 1.84 1.73 1.92 0.51", "Zn 33 (4 O) 3.56 14.1 26.3 26.7 26.8 0.88", "O 122 (GaZn2) 3.60 3.56 4.44 4.21 4.60 0.48", "Zn 43 (4 O) 3.61 19.5 19.1 19.5 19.3 0.65", "Zn 62 (4 O) 3.63 33.6 31.2 31.8 32.0 0.74", "Ga 15 (4 O) 3.72 -8.6 16.2 16.4 16.9 0.85", "Ga 18 (6 O) 3.75 -16.8 -27.1 -27.4 -28.1 0.52", "O 103 (GaZn3) 3.78 3.02 2.83 2.77 2.89 0.69", "Zn 36 (4 O) 3.79 -22.0 -16.1 -16.3 -16.8 0.92", "O 112 (GaZn3) 3.88 3.15 2.18 2.04 2.22 0.74", "O 109 (Ga2Zn2) 3.90 3.66 3.65 3.38 3.83 0.45", "Ga 3 (4 O) 3.99 13.4 -16.2 -16.2 -17.1 0.86", "O 118 (Ga2Zn) 3.99 5.15 4.78 -4.39 5.02 0.97"]}, "run_times": ["r²SCAN ground state, with core levels and field gradients, in VASP, 2 runs (156 to 157 atoms): 484 to 606 s each on 16 vCPUs (AMD EPYC, Intel Xeon).", "LAK ground state, with core levels and field gradients, in VASP (157 atoms): 743 s on 16 vCPUs (AMD EPYC).", "HSE06 ground state, with core levels and field gradients, in VASP (157 atoms): 3,354 s on 16 vCPUs (AMD EPYC)."]}